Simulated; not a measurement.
{"formula": "Ca3NF3", "space_group": "Pm-3m", "property": "effective masses", "method": {"name": "r²SCAN without spin–orbit coupling or phonons, as the bare bands' conductivity masses, averaged over each edge's carriers at 300 K", "program": "The DFT code and BoltzTraP2 26.3.1", "known_error": "In our tests against HSE06 with spin–orbit coupling, r²SCAN's mean masses were 8% off for the electrons of 12 semiconductors and 13% off for the holes of nine, which were mostly too light."}, "notes": ["The distance to the next band is the least at one k-point, among the states within 0.1 eV of the edge.", "The remaining notes are on the crystal's structure and ground state.", "The gap in r²SCAN is typically 20 to 30% too narrow, by our tests."], "structure": {"cell": {"a": 4.78}, "sites": [["Ca", "3c", 0, 0.5, 0.5], ["N", "1b", 0.5, 0.5, 0.5], ["F", "3d", 0.5, 0, 0]], "relaxed_in": "r²SCAN", "starting_structure": "a calculated one, made by putting other elements into a structure from the Materials Project or the Crystallography Open Database and relaxing it with the learned potential PET-OMat"}, "values": {"electron_mass_mₑ": 0.52, "electron_density_of_states_mass_mₑ": 0.51, "effective_density_of_conduction_states_at_300_K_per_cm3": 9e+18, "conduction_bottom_at": "Γ", "distance_to_the_next_conduction_band_eV": 0.17, "hole_mass_mₑ": 0.82, "hole_density_of_states_mass_mₑ": 1.9, "effective_density_of_valence_states_at_300_K_per_cm3": 6.5e+19, "valence_top_at": "Γ", "distance_to_the_next_valence_band_eV": 0.0}, "ground_state": {"method": "r²SCAN", "program": "dft", "energy_above_hull_meV_per_atom": 33, "magnetic_order": "none"}, "notes_on_the_results": {"notes": ["Three bands meet at the valence top."]}, "run_times": {"this_property": ["r²SCAN single point with band energies, 4 runs (7 atoms, 5×5×5 k-mesh): from 8 s (bands at 28 k-points) to 11 s (bands at 87 k-points) on 4 vCPUs (AMD EPYC), summing to 38 s.", "r²SCAN single point with band energies, 2 runs (7 atoms, 5×5×5 k-mesh, bands at 320 k-points): 6 to 9 s each on 16 vCPUs.", "BoltzTraP2, band interpolation and Boltzmann transport (7 atoms, 7 bands, 268 irreducible k-points): 13 s on 4 vCPUs (Intel Xeon).", "Together these used 7.4 vCPU-minutes."]}}